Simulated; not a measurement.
{"title": "A matched pair for the selective deposition of HfO₂: Hf(MeCp)₂Me₂, with BuSH as the inhibitor, on W(110) and on Si₃N₄", "precursor": "Hf(MeCp)₂Me₂ [dimethylbis(methylcyclopentadienyl)hafnium]", "inhibitor": "BuSH [butanethiol]", "co-reactant": "H₂O [water]", "series": ["Selective deposition: each precursor, after BuSH [butanethiol], on two surfaces. The first is bare W(110), and the second is amorphous Si₃N₄ with 4.3 NH₂ and 4.3 NH per nm²", "Selective deposition: Hf(MeCp)₂Me₂ [dimethylbis(methylcyclopentadienyl)hafnium], after each inhibitor, on two surfaces. The first is bare W(110), and the second is amorphous Si₃N₄ with 4.3 NH₂ and 4.3 NH per nm²"], "method": "Plane-wave PAW DFT, on periodic slabs. Learned potentials quenched any glass and proposed the poses and paths, and r²SCAN+rVV10 refined the lowest, so it gives the structures, bond lengths and charges. The other functionals' energies are single points on those structures, with hybrids only where the slab has a gap. A lower pose or path may exist, and only a few sorts of first reaction were searched. On a layer those were up to three sorts at what is left of the surface, and one attack on the inhibitor.", "known_errors": "Such calculations failed our test of whether they predict a measured selectivity. A kinetic rule, which we fixed beforehand, turned their energies into a call of growth on one surface, on the other, or with no selectivity. It was right for 22 of 50 published cases (44%), where always saying “no selectivity” is right for 25. Of the 25 selective cases it got 6 and had 3 backwards, and it called 9 of the other 25 selective. Where all the functionals agreed it was right for 19 of 38. On 24 further cases it got 11, as does that same guess. This tests the slabs, the energies and that rule together, and says nothing of any one energy's accuracy. The simpler comparisons of rates that are given here weren't tested themselves, and neither they nor the methods' agreement should be read as a forecast of whether or where a film grows. Each surface is one small, ideal patch, which is taken to stay as it is. A rate is that of the most reactive site that was found, however scarce, so a face with few such sites can seem as reactive as one with many. Steps, grain boundaries, dirt, later reactions, the precursor's decomposition in the gas and the growth of nuclei are left out, so a ratio of first steps' rates isn't a film's selectivity. This method's transition states missed our check against measurements: r²SCAN+rVV10 put 18 of 19, mostly of small molecules on silicon and metals, lower against the gas than experiments do, and was off by 0.38 eV on average (76% of their mean size, or 3.7 decades in a rate at 250 °C), and rev-vdW-DF2 by 0.30 eV (59%). A second check judged r²SCAN+rVV10's mean errors by pass marks that we fixed beforehand. Its measurements are mostly of small molecules, and its desorptions mostly of weakly bound ones, near 200 K. The 55 free-energy barriers to desorption from metals were 22% off, mostly too high, which passes, but is no better than guessing one value for all (rev-vdW-DF2 was 30% off, mostly too low, and misses). Without Au and Ag r²SCAN+rVV10's error is 32%, which would miss. The 31 on bare oxides and graphite were 18% off, which passes (rev-vdW-DF2 was 29% off, and misses). The 20 prefactors of desorption were 1.5 decades off, mostly too high, which only just passes, but is no better than guessing one value for all. The 16 free-energy barriers to a first reaction on metals were 26% off, mostly too low, which misses (rev-vdW-DF2 was 26% off, mostly too low, and misses). The 14 free-energy barriers to a layer's decomposition on metals were 51% off, mostly too high, which misses, and is no better than guessing one value for all (rev-vdW-DF2 was 50% off, and misses). The worst was four times too high, in a perfect layer that left its fragments no free site, and 3 more layers gave no value. The 10 chances that a precursor reacts at a collision were 4.2 decades off, too high in 8, which misses, and is no better than guessing one value for all (rev-vdW-DF2 was 4.0 decades off, too high in 8, and misses). About half of those references are our estimates from the dose that saturates a face, whereas the calculation is for its best site. The 12 chances that H₂ or CH₄ reacts at a collision with a metal were 1.6 decades off, too high in 12, which passes (rev-vdW-DF2 was 1.0 decades off, too high in 10, and passes). The 43 full layers' densities were 27% off, which misses. On metals the outcome was right for 42 of 43 molecules that react on heating, and 18 of 27 that leave whole, which misses. Another 5 of its slowest cases hadn't ended. No rate was checked for a precursor of Mo, Ru or Hf, on a native oxide, or for any precursor on a layer. The Si₃N₄ slab isn't in its lowest form. The values here count from the slab as it was prepared, unless they say otherwise.", "definitions": "Energies are electronic ones, in eV, with no zero-point term. A binding energy, a top and a reaction energy count from the surface and the molecule apart, and are negative where they lie lower. A reaction's top is its highest saddle, or what stands in for one, and its products may lie higher still. Its barrier is that top above the whole molecule's bound state, as it's given. No barrier was searched between that state and the gas or a path's start, so the desorption barrier is taken as the binding's size. A reaction's values are those of the site where its path was followed, and its product may lie lower at another. A table of the fastest reaction's rates takes each method's own fastest at each temperature. But on a layer each reaction's way in from the gas was followed too, and gives the top where it's the harder step. A layer's loss counts from the intact layer, with any co-reactant apart. It's that of one of the better-held molecules, so a weaker one may go sooner, and the last ones later. A method that has no value for it is given r²SCAN+rVV10's in the fates. Those and the uptakes are a freshly dosed layer's, before any co-reactant. A star marks what is bound to the surface, and ·H a molecule or ligand that has taken up a hydrogen.", "rates": {"about": "Rates are by transition-state theory, from each named method's energies on r²SCAN+rVV10's structures, with a value for each temperature. The spread is the range of the methods' logarithms. rev-vdW-DF2 and optB88-vdW are close kin, so their agreement shows little. Gases are ideal, with their translation, rigid rotation, symmetry number and spin. Calculated vibrations are r²SCAN+rVV10's harmonic ones, of the whole molecule and of the surface's light atoms that it engages. A small imaginary one counts as real, and any under 50 cm⁻¹ is raised to that. Estimated vibrations come from a rule of ours, which turns a gas's rigid motions into soft vibrations and is fitted to calculated ones, so their prefactors are only typical ones. On 919 calculated states, most of them outside that fit, it misses the free energy's thermal part by 12% on average (about 13-fold in a rate at 280 °C), and by far more with bulky ligands, so it's shifted to match a like calculated state where there is one. For a bulky precursor that is bonded or reacting on an insulator's layer, that shift instead comes from fits of ours to how tightly its structure is held, made on about 4,000 calculated states. With each face left out in turn, they miss those states' thermal part by 5% on average (about threefold in a rate at 250 °C). They're less sure in the most crowded states, and at a top that is no saddle. On a conductor's layer the same fits are used, and are less sure, since they were made on insulators. They're corrected there by half of their mean miss on the clean face, for that precursor or else for others. Every site is taken to cover 0.2 nm², to match the calculated one, to ignore its neighbours and to trap each molecule that strikes it while it's empty. Desorption follows from that by detailed balance. “At once” marks a constant over kT/h, about 10¹³ s⁻¹, where this theory fails and no spread is given. A reaction's rate is how fast an unreacted site is converted for good, if that were its only reaction. A product can fall back until its by-product leaves, or until a further step uses it up, which is assumed to take a second. Only the time that a site spends unreacted is counted, so a rate can exceed that step's. A reaction with no barrier, whose product lies below the bound molecule, is taken straight from the gas, with no wait as that molecule, so its rate is an upper limit. A layer's group that leaves as a molecule counts as lost only once it's in the gas. An H atom that splits off an arriving molecule on a metal is assumed not to return. The rate includes the wait for a molecule, so it can't exceed the collisions, and methods that all reach that limit may still differ on the barrier. Tunnelling, other conformers and a weakly bound molecule's free gliding are left out, so the spread isn't the whole error. These are single steps on an ideal face, and not rates of growth.", "celsius": [150, 250, 350], "pressures_Pa": {"precursor": 10, "inhibitor": 100, "co-reactant": 100}}, "surfaces": {"W(110)": {"is": "bare W(110)", "work_function_eV": {"r²SCAN+rVV10": 4.99}}, "Si₃N₄": {"is": "amorphous Si₃N₄ with 4.3 NH₂ and 4.3 NH per nm²", "note": "This is one patch of 1.2 nm² of one glass, whose sites differ from each other and from other patches'. Its top has tetrahedra that share an edge, which may be unusually reactive.", "slab's_band_edges_from_the_vacuum_eV": {"r²SCAN+rVV10": {"highest_filled": -4.53, "lowest_empty": -0.76}, "HSE06-D3(BJ)": {"highest_filled": -5.15, "lowest_empty": -0.75}}}}, "precursor_on_the_clean_surfaces": {"Si₃N₄": {"cell": "2.33 nm², 210 atoms before the gas, 1×1 k-points and 510 eV", "whole_molecule": {"held_by": "no bond or hydrogen bond, going by distances", "shortest_distances_Å": {"its C to the face's H": 2.36}, "bader_charge_of_the_bound_molecule_e": 0.0, "binding_energy_eV": {"r²SCAN+rVV10": -0.89, "rev-vdW-DF2": -0.75, "optB88-vdW": -1.0, "HSE06-D3(BJ)": -1.01, "ωB97M-V": -0.97, "spread": "0.26 eV (29%)"}, "vibrations": "calculated", "desorption": {"log10_prefactor_per_second_at_250_C": 17.9, "log10_rate_constant_per_second": {"r²SCAN+rVV10": [8.5, 10.3, 11.5], "rev-vdW-DF2": [10.2, 11.7, 12.7], "optB88-vdW": [7.2, 9.3, 10.6], "HSE06-D3(BJ)": [7.2, 9.2, 10.6], "ωB97M-V": [7.6, 9.6, 10.9], "spread": [3.0, 2.5, 2.1]}}}, "fastest_reaction_by_r²SCAN+rVV10_at_250_C": {"equation": "N–H* + Hf(MeCp)₂Me₂ → N–Hf(MeCp)₂Me* + CH₄", "sort": "exchange of its Me with the face's N–H", "lengths_at_its_top_Å": {"N–H, parting": 1.32, "Hf–C, parting": 2.58, "H–C, forming": 1.35, "Hf–N, forming": 2.34}, "reaction_energy_with_the_by_product_in_the_gas_eV": {"r²SCAN+rVV10": -2.01, "rev-vdW-DF2": -1.93, "optB88-vdW": -2.21, "HSE06-D3(BJ)": -2.21, "ωB97M-V": -2.13, "spread": "0.28 eV (14%)"}, "desorption_barrier_of_the_by_product_eV": {"r²SCAN+rVV10": 0.21, "rev-vdW-DF2": 0.18, "optB88-vdW": 0.24, "HSE06-D3(BJ)": 0.22, "ωB97M-V": 0.22, "spread": "0.06 eV (29%)"}, "vibrations": "calculated", "log10_prefactor_per_second_at_250_C": 10.8}, "other_reactions": [{"equation": "N–H* + Hf(MeCp)₂Me₂ → N–Hf(MeCp)Me₂* + MeCpH", "r²SCAN+rVV10": {"reaction_energy_with_the_by_product_in_the_gas_eV": 0.38}}]}}, "inhibitor_on_the_clean_surfaces": {"W(110)": {"cell": "1.13 nm², 64 atoms before the gas, 3×3 k-points and 510 eV", "whole_molecule": {"held_by": "2 bonds between its S and the face's W", "shortest_distances_Å": {"its S to the face's W": 2.42}, "bader_charge_of_the_bound_molecule_e": -0.22, "binding_energy_eV": {"r²SCAN+rVV10": -2.16, "rev-vdW-DF2": -1.87, "optB88-vdW": -1.83, "spread": "0.33 eV (15%)"}, "vibrations": "calculated", "desorption": {"log10_prefactor_per_second_at_250_C": 18.3, "log10_rate_constant_per_second": {"r²SCAN+rVV10": [-6.5, -1.8, 1.4], "rev-vdW-DF2": [-3.0, 1.1, 3.8], "optB88-vdW": [-2.5, 1.5, 4.2], "spread": [4.0, 3.3, 2.8]}}}, "fastest_reaction_by_r²SCAN+rVV10_at_250_C": {"equation": "BuSH → SBu* + H*, by S–H scission", "doubts": ["Some of these results are doubtful; see the notes after them."], "sort": "scission of its S–H bond", "bader_charge_of_the_gas's_atoms_at_its_end_e": -1.09, "vibrations": "calculated", "notes_on_the_results": {"doubts": ["No barrier was found on the path to its product, so its rate is an upper limit."]}}, "other_reactions": [{"equation": "BuSH → C₄H₉* + S* + H*, in which further bonds part too", "doubts": ["Some of these results are doubtful; see the notes after them."], "notes_on_the_results": {"doubts": ["Bonds other than its own changed too, and the energies include that.", "A path with a saddle 0.62 eV lower was passed over, for its poorer product or its other stages.", "Its reaction energy is that of a lower form of the product, to which no way was calculated."]}}]}, "Si₃N₄": {"cell": "1.16 nm², 105 atoms before the gas, 1×1 k-points and 510 eV", "whole_molecule": {"held_by": "1 hydrogen bond between its H and the face's N and 1 hydrogen bond between its S and the face's H", "shortest_distances_Å": {"its H to the face's N": 2.03, "its S to the face's H": 2.5}, "bader_charge_of_the_bound_molecule_e": -0.04, "binding_energy_eV": {"r²SCAN+rVV10": -0.77, "rev-vdW-DF2": -0.71, "optB88-vdW": -0.87, "HSE06-D3(BJ)": -0.88, "ωB97M-V": -0.77, "spread": "0.17 eV (22%)"}, "vibrations": "calculated", "desorption": {"log10_prefactor_per_second_at_250_C": 17.4, "log10_rate_constant_per_second": {"r²SCAN+rVV10": [9.4, 10.9, 11.9], "rev-vdW-DF2": [10.1, 11.5, 12.4], "optB88-vdW": [8.2, 9.9, 11.1], "HSE06-D3(BJ)": [8.0, 9.8, 11.0], "ωB97M-V": [9.4, 10.9, 11.9], "spread": [2.1, 1.7, 1.4]}}}, "fastest_reaction_by_r²SCAN+rVV10_at_250_C": {"equation": "NH₂* + BuSH → SBu* + NH₃", "sort": "condensation of its S–H with the face's N–H group", "lengths_at_its_top_Å": {"S–H, parting": 2.42, "H–N, forming": 1.02, "Si–S, forming": 2.84}, "reaction_energy_with_the_by_product_in_the_gas_eV": {"rev-vdW-DF2": -0.22, "optB88-vdW": -0.29, "HSE06-D3(BJ)": -0.34, "ωB97M-V": -0.2}, "the_same_with_the_product_settled_to_a_lower_form_which_the_rates_do_not_use_eV": {"r²SCAN+rVV10": -0.32, "rev-vdW-DF2": -0.33, "optB88-vdW": -0.42, "HSE06-D3(BJ)": -0.46, "ωB97M-V": -0.36, "spread": "0.14 eV (44%)"}, "desorption_barrier_of_the_by_product_eV": {"r²SCAN+rVV10": 0.54, "rev-vdW-DF2": 0.51, "optB88-vdW": 0.57, "HSE06-D3(BJ)": 0.56, "ωB97M-V": 0.55, "spread": "0.06 eV (11%)"}, "vibrations": "calculated", "log10_prefactor_per_second_at_250_C": 11.6}, "other_reactions": [{"equation": "BuSH → SBu* + H*, by S–H scission, opening one of the face's Si–N bonds", "notes_on_the_results": {"doubts": ["At 250 °C its product mostly falls back."]}}]}}, "inhibitor_layers": {"W(110)": {"form": "a layer of C₄H₉S from BuSH, held by S–W bonds (BuSH → C₄H₉S* + ½ H₂)", "molecules_in_the_cell": 9, "molecules_per_nm2": 6.1, "height_Å": 8.1, "bonds_to_the_face": {"S–W": {"for_each_molecule": 2.9, "mean_Å": 2.48}}, "share_of_the_face_hidden_from_above": 0.99, "widest_opening_from_above_Å": 0.4, "widest_opening_with_one_missing_Å": 3.0, "energy_of_adding_the_first_eV": {"r²SCAN+rVV10": -2.84, "rev-vdW-DF2": -2.58, "optB88-vdW": -2.56, "spread": "0.28 eV (10%)"}, "loss_by_heat": {"equation": "C₄H₉S* → C₄H₉* + S*", "doubts": ["Some of these results are doubtful; see the notes after them."], "vibrations": "calculated and estimated", "notes_on_the_results": {"doubts": ["By r²SCAN+rVV10 at 250 °C its product mostly falls back, so its rate of crossing is an upper limit on its decomposing by this path.", "In C₄H₉S* → C₄H₉* + S* nothing was followed to the gas. Its products were reached by no joined path, and may still lie far above their lowest places. So the molecule may decompose nearly as fast as it crosses that top.", "Its reaction energy is that of a lower form of the product, to which no way was calculated.", "The layer is crowded, in that its weakest molecule gains 0.6 eV less than a lone one in r²SCAN+rVV10. Any one molecule's loss can relieve that, so a fast loss may only thin the layer."]}}, "loss_by_H₂O": {"equation": "C₄H₉S* + H₂O → BuSH + OH*", "doubts": ["Some of these results are doubtful; see the notes after them."], "note": "In r²SCAN+rVV10 its top is crossed far faster than this, and the rate is set by the escape of what leaves.", "vibrations": "calculated", "notes_on_the_results": {"doubts": ["This is of H₂O's binding. The face has rearranged under the bound molecule, in that 1 of its W–S bonds parted. The binding includes that, and no barrier to it was searched for.", "The layer is crowded, in that its weakest molecule gains 0.6 eV less than a lone one in r²SCAN+rVV10. Any one molecule's loss can relieve that, so a fast loss may only thin the layer."]}}}, "Si₃N₄": {"height_Å": 4.0, "bonds_to_the_face": {"S–Si": {"for_each_molecule": 1.0, "mean_Å": 2.16}}, "share_of_the_face_hidden_from_above": 0.75, "widest_opening_with_one_missing_Å": 5.9, "face's_protons_left_in_the_cell": {"N–H": 9}, "energy_of_adding_the_first_eV": {"r²SCAN+rVV10": -0.42, "rev-vdW-DF2": -0.42, "optB88-vdW": -0.54, "HSE06-D3(BJ)": -0.61, "ωB97M-V": -0.45, "spread": "0.19 eV (45%)"}, "notes_on_the_results": {"doubts": ["By r²SCAN+rVV10 this form wouldn't be taken up in 100 s at 100 Pa and then stay for a second, between 100 and 300 °C, so the layer may not form."]}}}, "precursor_on_a_full_layer": {"W(110)": {"note": "These take the layer as given, though r²SCAN+rVV10 doesn't show it to stay at 150 or 250 or 350 °C.", "cell": "1.48 nm², with 210 atoms in the slab and its layer, 2×2 k-points and a cutoff of 510 eV", "not_searched": ["The clean face's reaction Hf(MeCp)₂Me₂ → Hf(MeCp)₂Me* + Me* wasn't searched here."], "whole_molecule": {"held_by": "no bond or hydrogen bond, going by distances", "shortest_distances_Å": {"its H to an inhibitor's H": 2.26}, "height_of_its_Hf_above_the_undisturbed_layer's_highest_heavy_atom_Å": 4.1, "bader_charge_of_the_bound_molecule_e": 0.0, "binding_energy_eV": {"r²SCAN+rVV10": -0.51, "rev-vdW-DF2": -0.43, "optB88-vdW": -0.68, "spread": "0.25 eV (49%)"}, "vibrations": "estimated", "desorption": {"log10_rate_constant_per_second": {"r²SCAN+rVV10": ["at once", "at once", "at once"], "rev-vdW-DF2": ["at once", "at once", "at once"], "optB88-vdW": [11.6, 12.9, "at once"]}}}}, "Si₃N₄": "It wasn't calculated, since this layer isn't shown to stay at any of these temperatures, by any of the methods."}, "precursor_on_a_layer_with_one_molecule_missing": {"W(110)": {"note": "These take the layer as given, though r²SCAN+rVV10 doesn't show it to stay at 150 or 250 or 350 °C.", "cell": "1.48 nm², with 196 atoms in the slab and its layer, 2×2 k-points and a cutoff of 510 eV", "not_searched": ["The clean face's reaction Hf(MeCp)₂Me₂ → Hf(MeCp)₂Me* + Me* wasn't searched here."], "whole_molecule": {"held_by": "no bond or hydrogen bond, going by distances", "shortest_distances_Å": {"its H to an inhibitor's H": 2.12}, "height_of_its_Hf_above_the_undisturbed_layer's_highest_heavy_atom_Å": 2.8, "bader_charge_of_the_bound_molecule_e": 0.01, "binding_energy_eV": {"r²SCAN+rVV10": -0.65, "rev-vdW-DF2": -0.58, "optB88-vdW": -0.91, "spread": "0.33 eV (51%)"}, "vibrations": "estimated", "desorption": {"log10_rate_constant_per_second": {"r²SCAN+rVV10": [11.9, "at once", "at once"], "rev-vdW-DF2": [12.8, "at once", "at once"], "optB88-vdW": [8.8, 10.7, 11.9], "spread": [4.0, null, null]}}}, "fastest_reaction_by_r²SCAN+rVV10_at_250_C": {"equation": "Hf(MeCp)₂Me₂ → C₁₄H₁₉Hf* + H*, by C–H scission", "doubts": ["Some of these results are doubtful; see the notes after them."], "sort": "scission of one of its C–H bonds", "lengths_at_its_top_Å": {"C–H, parting": 1.65}, "reaction_energy_eV": {"r²SCAN+rVV10": 0.49, "rev-vdW-DF2": 0.67, "optB88-vdW": 0.36, "spread": "0.31 eV (63%)"}, "vibrations": "estimated", "log10_prefactor_per_second_at_250_C": 10.5, "notes_on_the_results": {"doubts": ["Its product has a HfC₁₄H₁₉ with no bond to the face or the layer. Whether that would stay wasn't calculated.", "The search met a form of the layer that lies 0.20 eV below the one that it was given, and its energies count from that."]}}, "notes_on_the_results": {"doubts": ["The search met a form of the layer that lies 0.20 eV below the one that it was given, and its energies count from that."]}}, "Si₃N₄": "It wasn't calculated, since this layer isn't shown to stay at any of these temperatures, by any of the methods."}, "comparison": {"about": "These are calculated steps on ideal slabs, and no forecast of whether or where a film grows, even where the methods agree. A rule that we built on such steps called 22 of 50 published cases of selective deposition rightly (44%), where always saying “no selectivity” gets 25. What follows comes from the same states as the rates above. The precursor's uptake is how often an empty site gains it for at least a second. Where the bound molecule stays that long, every collision is assumed to count, less any that a calculated saddle before that state turns back. Otherwise it's the collisions times the chance of its likeliest reaction that leaves its central atom there. It has a range where a product can fall back or carry that atom off, or where the whole molecule, if it ignored its neighbours, would fill most sites but leaves within a second, as the further step that uses that state up takes a second or no time. Where r²SCAN+rVV10 has a by-product leave within that second, its calculated exit is the further step, and gives no range. By our own criterion the inhibitor stays where a lone molecule takes the layer's form within 100 s at 100 Pa, and then can't return to the gas within a second. A form that loses an H to a metal, or an acidic one to a bare metallic nitride's N or a metal's adsorbed O (whose hop to the metal is assumed), stays instead unless it's over 0.2 eV uphill in free energy, with that H adsorbed or gone as H₂ at 0.1 Pa, and always where we lack the H's energy. The layer is then taken to be complete, unless heat removes one of its molecules, or takes one over the top of a scission on a metal (other than a β hydrogen's), within a second, which may only thin it, and the precursor then has no rate. Nor has it where a form that wouldn't last crosses such a top, or loses one of two fragments other than H, sooner than it returns to the gas. Otherwise, where no form stays the surface is taken to be clean, though a few molecules may still break there, and where only another form does, whose layer wasn't calculated, the precursor has no rate. A layer is full by our own cut-off on what a further molecule gains, and a missing molecule's site is as it was before the inhibitor came. Further bonds, cross-links and reactions of a molecule's leftover ligands are left out, and only a few sorts of loss were searched. A form that has given off a by-product is assumed not to return, though on a hydroxylated oxide it might, by taking a neighbouring OH's proton.", "the_inhibitor's_fate": {"W(110)": {"r²SCAN+rVV10": ["thins or decomposes", "thins or decomposes", "thins or decomposes"], "rev-vdW-DF2": ["thins or decomposes", "thins or decomposes", "thins or decomposes"], "optB88-vdW": ["thins or decomposes", "thins or decomposes", "thins or decomposes"]}, "Si₃N₄": {"r²SCAN+rVV10": ["reacts too slowly to stay", "reacts too slowly to stay", "reacts too slowly to stay"], "rev-vdW-DF2": ["reacts too slowly to stay", "reacts too slowly to stay", "reacts too slowly to stay"], "optB88-vdW": ["reacts too slowly to stay", "reacts too slowly to stay", "reacts too slowly to stay"], "HSE06-D3(BJ)": ["reacts too slowly to stay", "reacts too slowly to stay", "reacts too slowly to stay"], "ωB97M-V": ["reacts too slowly to stay", "reacts too slowly to stay", "reacts too slowly to stay"]}}, "log10_of_the_precursor's_uptake_on_W(110)_over_that_on_Si₃N₄": {"without the inhibitor": {"r²SCAN+rVV10": [9.1, 8.7, 8.4], "rev-vdW-DF2": [10.5, 9.8, 9.4], "optB88-vdW": [7.8, 7.7, 7.6], "spread": [2.7, 2.1, 1.8]}}, "at_250_C": {"without the inhibitor": "By r²SCAN+rVV10, on W(110) the precursor binds by 2.8 eV and stays, and is assumed to be taken up at every collision, which is an upper limit, as any barrier on its way in is left out. On W(110) its bound state already has a bond far longer than in the gas, and so is partly reacted. On Si₃N₄ the precursor is taken up by reacting (N–H* + Hf(MeCp)₂Me₂ → N–Hf(MeCp)₂Me* + CH₄), at about 10^-5 s⁻¹. Its calculated uptake is at least tenfold faster on W(110) by all 3 methods."}}, "run_times": {"about": "Measured hours of all the calculations that this pair draws on, most of which other records share. A card is a GPU.", "programs": ["dft", "dft", "PET-MAD-S 1.6.0", "dft-python", "simple-dftd3 1.7"], "r²SCAN+rVV10": {"core_hours": 2242.73, "card_hours": 1.35}, "rev-vdW-DF2": {"core_hours": 244.18}, "optB88-vdW": {"core_hours": 258.18}, "HSE06-D3(BJ)": {"core_hours": 48.7, "card_hours": 0.07}, "ωB97M-V": {"core_hours": 194.2, "card_hours": 0.14}, "searches, and other runs": {"core_hours": 802.62, "card_hours": 0.26}}}